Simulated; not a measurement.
{"formula": "Cu2MgSiTe4", "space_group": "I-42m", "property": "dielectric response", "method": {"name": "r²SCAN perturbation theory for the field, and r²SCAN+rVV10 finite displacements for the vibrations, at 0 K", "program": "our DFT code", "known_error": "In our tests against measurements, in r²SCAN, electronic permittivities over 5, in transition metals' compounds, were typically 16% too high (12 crystals), and static ones under 20 in those compounds were 13% off (10, mostly measured at room temperature)."}, "notes": ["In our tests on crystals that have gaps under 1.5 eV and no Pb or Bi, the electronic permittivity was up to 40% off.", "Our six compounds of Cu had electronic permittivities 15 to 38% too high.", "The indices and the reflectance, at normal incidence, hold well below the gap and above the vibrations, and the polarisability is by Clausius and Mossotti's relation. A single permittivity is a mean over directions, and the single index and the reflectance follow from the mean electronic permittivity. The principal indices are listed lowest first, and the birefringence is their spread.", "Tensors have x along a and y in the plane of a and b, and a Born tensor is that of the atom at its site's listed position, with a row for each direction of the field.", "The listed frequencies are harmonic, at Γ and transverse, with each degenerate set given once. Stability away from Γ wasn't calculated.", "The static permittivity is for a cell that keeps its shape, so it leaves out any part from a piezoelectric strain.", "The values leave out spin–orbit coupling.", "The remaining notes are on the crystal's structure and ground state.", "r²SCAN+rVV10 puts Cu's and Ag's filled d levels too high, so such a compound's gap is typically 0.6 to 1.1 eV too narrow, and can close.", "With spin–orbit coupling a gap in r²SCAN+rVV10 is usually too narrow, so it needn't be nearer the real one than the gap without."], "caution": "Some of these results are doubtful; see the notes after them.", "structure": {"cell": {"a": 6.11, "c": 11.741}, "sites": [["Cu", "4d", 0, 0.5, 0.25], ["Mg", "2a", 0, 0, 0], ["Si", "2b", 0, 0, 0.5], ["Te", "8i", 0.232, 0.232, 0.3667]], "relaxed_in": "r²SCAN+rVV10", "starting_structure": "a calculated one, made by putting other elements into a structure from the Materials Project or the Crystallography Open Database and relaxing it with the learned potential PET-OMat"}, "values": {"static_permittivity": 10.7, "electronic_permittivity": 9.25, "ionic_permittivity": 1.46, "refractive_index": 3.04, "principal_refractive_indices": [2.981, 2.981, 3.156], "birefringence": 0.175, "reflectance_below_the_gap": 0.255, "electronic_polarisability_Å3_per_formula_unit": 38.4, "static_permittivity_tensor": [[10.5, 0, 0], [0, 10.5, 0], [0, 0, 11.1]], "electronic_permittivity_tensor": [[8.89, 0, 0], [0, 8.89, 0], [0, 0, 9.96]], "born_charges_e": [{"site": "Cu", "mean": 0.74, "tensor": [[0.8, -0.2, 0], [0.2, 0.8, 0], [0, 0, 0.61]]}, {"site": "Mg", "mean": 2.1, "tensor": [[2.32, 0, 0], [0, 2.32, 0], [0, 0, 1.66]]}, {"site": "Si", "mean": 2.2, "tensor": [[1.95, 0, 0], [0, 1.95, 0], [0, 0, 2.72]]}, {"site": "Te", "mean": -1.44, "tensor": [[-1.47, -0.47, -0.2], [-0.47, -1.47, -0.2], [0.09, 0.09, -1.4]]}], "infrared_active_frequencies_cm-1": [49, 84, 91, 144, 158, 175, 244, 251, 328, 358], "permittivity_that_each_adds": [0.03, 0.0, 0.0, 0.09, 0.0, 0.15, 0.72, 0.07, 0.19, 0.22], "other_optical_frequencies_cm-1": [65, 130, 135, 150, 174], "highest_polar_longitudinal_frequency_cm-1": 370}, "ground_state": {"method": "r²SCAN+rVV10", "program": "our DFT code", "energy_above_hull_meV_per_atom": 25, "magnetic_order": "none"}, "repeats": [{"of": "the dielectric response", "report": ["VASP calculated the response to a field from finite fields, and the vibrations at Γ from displacements in r²SCAN+rVV10, for the crystal as our DFT code relaxed it.", "Electronic permittivity ε∞, with the ions held: 8.83 in the plane of a and b and 9.97 along c, with a mean of 9.21. Well below the gap and above the vibrations, the mean gives a refractive index of 3.035, and the birefringence is 0.187, with the higher index for a field along c.", "Born charges in e, as means over directions: Cu +0.73, Mg +2.09 (principal values +1.64, +2.31 and +2.31), Si +2.18 (principal values +1.93, +1.93 and +2.69), Te −1.43 (principal values −1.92, −1.37 and −1.00).", "Static permittivity, with the ions free and the cell held: 10.4 in the plane of a and b and 11.1 along c, with a mean of 10.6. Of the 1.44 that the ions add to the mean, 0.71 comes from the vibration at 245 cm⁻¹ (kinetic energy 86% Mg and 14% Te), 0.21 from that at 359 cm⁻¹ (86% Si) and 0.18 from that at 328 cm⁻¹ (88% Si and 11% Te). The lowest vibration that adds 0.1 or more is at 175 cm⁻¹ (59% Cu and 41% Te), and adds 0.15. The polar vibrations' mean frequency, weighted by what each adds and taken over inverse squares, is 236 cm⁻¹. That leaves out those under 143 cm⁻¹, which together add only 0.03.", "Optical vibrations at Γ, without the longitudinal shift, in cm⁻¹: 49* (×2), 65, 84* (×2), 92*, 130, 135, 143*, 150, 158* (×2), 173, 175* (×2), 245* (×2), 252*, 328* (×2), 359*. Those marked * are infrared-active. The lowest one's kinetic energy is 70% Te and 20% Cu, and the highest one's 86% Si. With the field that a long polar wave brings, the highest frequency in any direction is 370 cm⁻¹.", "VASP's response to a field is on a fixed k-mesh, and unlike our DFT code's has no test of its own error. We set its finite fields up to 2.5 times as strong as those from which VASP warns of tunnelling."]}], "notes_on_the_results": {"notes": ["The least direct gap is only 1.11 eV in r²SCAN+rVV10, whose gaps are usually too narrow, so the electronic permittivity and the figures that grow with it may be too large. In our tests r²SCAN's ε∞ was 7% above measurement in GaAs, but 29% in Cu₂O, whose band edge has d states.", "Of the 1.46 that the ions add to the mean permittivity, 0.72 comes from the vibration at 244 cm⁻¹ (kinetic energy 86% Mg and 14% Te), 0.22 from that at 358 cm⁻¹ (86% Si) and 0.19 from that at 328 cm⁻¹ (88% Si and 11% Te). The lowest vibration that adds 0.1 or more is at 175 cm⁻¹ (59% Cu and 41% Te), and adds 0.15. The polar vibrations' mean frequency, weighted by what each adds and taken over inverse squares, is 236 cm⁻¹. That leaves out those under 144 cm⁻¹, which together add only 0.03.", "The lowest optical vibration's kinetic energy is 70% Te and 20% Cu, and the highest one's 86% Si."]}, "run_times": {"this_property": ["Our DFT code, r²SCAN+rVV10 finite-difference Γ-point phonons with their ground state (8 atoms, 5×5×5 k-mesh): 6 s on one H100 GPU.", "Our DFT code, r²SCAN DFPT permittivity and Born charges with their ground state (8 atoms, 5×5×5 k-mesh, further k-points of its own for the field's response): 84 s on 4 vCPUs (AMD EPYC).", "Together these used 5.6 vCPU-minutes and 6 s of an H100."]}}